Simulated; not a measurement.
{"property": "adsorption energy", "adsorbate": "Al(OEt)3", "adsorbate_name": "triethoxoaluminium", "adsorbate_formula": "C6H15AlO3", "surface": "bare Cu(111)", "series": ["Adsorption of compounds of Al on bare Cu(111), changing the ligands", "Adsorption of the compounds M(OEt)3 on bare Cu(111), changing the central atom M", "Adsorption of Al(OEt)3 on the metals, nitrides and oxides that meet in selective deposition, changing the surface"], "definition": "The energy of the slab with one adsorbate, less those of the relaxed clean slab and the free adsorbate, so that a negative one means binding. It has no zero-point, thermal or spin–orbit term.", "method": "Plane-wave PAW DFT, with a dipole correction and Gaussian smearing of 0.2 eV, extrapolated to none. r²SCAN+rVV10 relaxed the slabs at a cutoff of 570 eV with a shifted 2×2 mesh, and their energies are single points with a shifted 3×3 mesh. rev-vdW-DF2 and vdW-DF2 each relaxed the lowest structure and its references again, with no search of its own (so a looser form may be lower in it) and with the slab scaled to its own lattice, at 510 eV (570 for vdW-DF2). The free adsorbate is in a box, at Γ with 0.01 eV of smearing, relaxed from a conformer that the learned potential OrbMol chose. The DFT code's cutoffs are the middle of a smooth edge, and its single points have its search for lower electronic states. The slab's runs have no spin.", "slab": "The slab was cut from the bulk crystal, with 4 atomic layers. The lowest 2 are held at the bulk's places. Its pattern was then repeated in a wider cell. Its cell has 108 Cu, and one adsorbate on one side, which is 0.67 per nm².", "search": "The learned potential PET-MAD with D3 and another learned potential proposed poses from 240 starts and 48 further moves. DFT took a few steps in 7 trials, and went on to relax 3. The search was for the whole molecule, and didn't look for its reactions, whose products may lie much lower. Starts were put in contact, so a barrier may lie between the gas and a structure here.", "known_errors": "Against 16 measured energies of NH₃ and small organic molecules on Cu, Ag, Au and Pt, r²SCAN+rVV10 failed our check. It missed them by 0.22 eV on average (31% of their mean), always binding too strongly, and changes between like cases by 0.22 eV (42%). The other methods' errors in the energies were 11% in rev-vdW-DF2, 34% in vdW-DF2 and 55% in RPBE (4 cases). None of those adsorbates had Al. Against the RPA on its own structures, on Cu, Ru, Mo and TiN, r²SCAN+rVV10 bound molecules more strongly by 0.42 eV on average (44%, in 38 cases), and atoms and radicals by 0.45 eV (12%, in 17). rev-vdW-DF2 did so by 21% and 13%. In 70 random cases, two searches that were at least as thorough as this one differed by over 0.05 eV in five (by up to 1.2 eV, or about 50%), and in a sixth only one of them found a minimum with the molecule whole. So a lower structure is missed in a few per cent or more. In 25 cases, 1.3 to 2 times the area moved the energy by 0.02 eV on average (1%), and 0.19 at most. On ten metallic faces two more held layers moved CO's and O's energies by 0.06 eV on average (2%), and by 0.13 at most.", "notes": ["The energies count from a single molecule, but its vapour can be largely dimers or larger clusters, from which it would bind less strongly."], "adsorption_energy_eV": {"r²SCAN+rVV10": -2.1, "rev-vdW-DF2": -1.62, "vdW-DF2": -1.01}, "agreement": "The 3 functionals agree on the sign. They span 1.09 eV, or 52% of r²SCAN+rVV10's value.", "log10_of_the_desorption_rate_per_s": {"about": "Only an estimate, which takes the binding energy for the barrier. Its prefactor of 1e16 per second is assumed, and could be off by two or three powers of ten. Each 0.1 eV of error in the energy is about another, and r²SCAN+rVV10 mostly binds too strongly, so the true rate is probably higher, and may lie outside the range. A reaction may come first.", "150 °C": {"r²SCAN+rVV10": -9, "range_over_the_functionals": [-9, 4]}, "300 °C": {"r²SCAN+rVV10": -2, "range_over_the_functionals": [-2, 7]}}, "in_r²SCAN+rVV10": {"geometry": {"about": "A bond here is a distance within 0.4 Å of the sum of two covalent radii, or 0.3 Å with H.", "binding": "Its Al is bonded to 1 Cu of the surface; 2 of its O are each bonded to 1 Cu of the surface.", "bonds_to_the_surface": {"adsorbate Al (which had bonds to 3 O) to surface Cu": {"ang": [2.46], "bond_index_ICOBI": [0.37]}, "adsorbate O (which had bonds to 1 C and 1 Al) to surface Cu": {"ang": [2.08, 2.09], "bond_index_ICOBI": [0.14, 0.13]}}, "height_of_its_lowest_O_over_the_outermost_Cu_ang": 2.14, "its_most_changed_bonds_free_and_adsorbed_ang": {"Al–O": [[1.683, 1.769], [1.683, 1.768], [1.683, 1.699]], "C–O": [[1.415, 1.434], [1.415, 1.403], [1.415, 1.426]], "C–H": [[1.095, 1.109], [1.095, 1.103], [1.091, 1.098], [1.091, 1.097]]}, "largest_move_in_the_slab_but_for_H_ang": {"Cu": 0.12}, "shortest_distance_to_its_periodic_images_ang": 4.91}, "parts_of_the_energy_eV": {"straining_the_slab": 0.11, "straining_the_adsorbate": 1.19, "between_its_periodic_images_without_the_slab": -0.01, "joining_the_two_in_those_shapes": -3.39}, "rVV10's_term_within_the_whole_eV": -0.8, "bader_charges_e": {"net_on_the_adsorbate's_atoms": 0.01, "at_its_closest_bonds_before_and_after": {"adsorbate Al (which had bonds to 3 O)": [2.54, 2.47], "adsorbate O (which had bonds to 1 C and 1 Al)": [-1.43, -1.35], "surface Cu": [-0.03, -0.48]}}, "dipole_of_the_free_adsorbate_debye": 0.36, "work_function_clean_and_covered_eV": [4.94, 4.43], "d_band_centre_of_the_clean_site_from_the_fermi_level_eV": {"Cu": -2.6}, "structure": {"about": "In Å, from the slab's nearest atom, with z along the outward normal.", "cell_ang": [[13.081, 0.0, 0.0], [-6.541, 11.329, 0.0], [0.0, 0.0, 30.0]], "adsorbate": ["Al 1.28 -1.39 2.08", "C -1.57 -4.00 3.26", "C -0.13 -3.79 2.89", "O 0.01 -2.62 2.09", "H -1.96 -3.15 3.82", "H -2.19 -4.12 2.35", "H -1.69 -4.91 3.85", "H 0.25 -4.66 2.32", "H 0.50 -3.69 3.78", "C 3.64 -3.67 3.51", "C 3.73 -2.16 3.32", "O 2.47 -1.56 3.28", "H 3.12 -3.91 4.44", "H 4.64 -4.11 3.54", "H 3.10 -4.13 2.68", "H 4.29 -1.95 2.39", "H 4.30 -1.71 4.14", "C -0.44 2.04 3.27", "C -0.59 0.56 3.00", "O 0.38 0.13 2.04", "H -1.17 2.38 4.00", "H -0.60 2.61 2.34", "H 0.57 2.26 3.63", "H -0.45 -0.01 3.93", "H -1.60 0.33 2.62"], "nearest_atoms_of_the_slab": ["Cu 0.00 0.00 0.00", "Cu -0.02 -2.61 0.00", "Cu 2.22 -1.32 -0.19", "Cu -2.21 -3.84 -0.12", "Cu 0.00 -5.13 -0.13", "Cu -0.01 2.51 -0.12", "Cu 4.37 -2.56 -0.09", "Cu 2.20 -3.83 -0.11", "Cu -2.21 1.22 -0.13", "Cu 2.21 1.22 -0.10", "Cu 4.36 -0.05 -0.10", "Cu -2.19 3.74 -0.11", "Cu 4.36 -5.08 -0.10", "Cu -2.22 -1.30 -0.12", "Cu -2.19 -6.35 -0.11", "Cu 6.54 -1.31 -0.10", "Cu -4.37 -5.09 -0.10", "Cu -0.01 5.00 -0.11", "Cu 2.18 -6.35 -0.10", "Cu -4.38 -2.57 -0.10", "Cu -0.01 -7.61 -0.11", "Cu 6.54 -3.83 -0.10", "Cu 2.18 3.73 -0.11"]}}, "as_the_other_functionals_relaxed_it": {"rev-vdW-DF2": {"lattice_longer_by_percent": 1.3, "bond_from_its_Al_to_Cu_ang": 2.48}, "vdW-DF2": {"lattice_longer_by_percent": 5.4, "bond_from_its_Al_to_Cu_ang": 2.57}}, "orbital_levels_from_the_vacuum_eV": {"about": "An empty level within 1.2 eV of the vacuum is left out.", "r²SCAN+rVV10": {"free_adsorbate": {"highest_filled": -6.64}}}, "runs_below": "They are those on the slab with its adsorbate, and any that ran out of memory. The references' had like inputs, and are left out with their warnings. The first steps were stopped after six on purpose, which the DFT code can call a failure.", "run_times": ["run in the DFT code that needed more memory, 2 runs: 52 to 130 s each on 8 vCPUs (AMD EPYC).", "relaxations with a learned potential, and not DFT (133 atoms): 58 s on one shared H100.", "search for poses with the learned potential PET-MAD-S 1.6.0 and D3 (133 atoms): 2,326 s on 16 vCPUs (AMD EPYC).", "r²SCAN+rVV10 first steps from several poses in the DFT code, 2 runs (133 atoms): 2,698 to 3,096 s each on 8 vCPUs (AMD EPYC).", "r²SCAN+rVV10 relaxation, 3 runs (133 atoms): 1,484 to 2,991 s each on 8 vCPUs (AMD EPYC).", "r²SCAN+rVV10 single point, 4 runs (133 atoms): 752 to 1,846 s each on 16 vCPUs (AMD EPYC, Intel Xeon).", "rev-vdW-DF2 relaxation (133 atoms): 1,001 s on 8 vCPUs (AMD EPYC).", "rev-vdW-DF2 single point (133 atoms): 135 s on 16 vCPUs (AMD EPYC).", "vdW-DF2 relaxation (133 atoms): 2,146 s on 16 vCPUs (Intel Xeon).", "vdW-DF2 single point (133 atoms): 105 s on 32 vCPUs (AMD EPYC)."]}